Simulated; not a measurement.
{"formula": "SrPO3F", "space_group": "P2_1/c", "property": "quasiparticle band gap", "method": {"name": "G₀W₀ from r²SCAN, without phonons or spin–orbit coupling, but for the values that name the coupling", "program": "dft", "known_error": "In our tests on 11 crystals to which it gave over 7 eV, G₀W₀ from r²SCAN missed the measured band gap by 0.45 eV on average and by up to 0.9, and was too wide in all five oxides and too narrow in three of four fluorides."}, "notes": ["For the gap with spin–orbit coupling, each band edge is moved as the coupling moves it in r²SCAN.", "Excitons absorb light below this gap: by some tens of meV in a covalent semiconductor, by up to several tenths of an eV in an oxide, and by 1 to 4 eV where molecular ions or separate groups, such as NO₂⁻ or VO₄³⁻, hold them.", "The DFT code gives the quasiparticle levels, and our own scripts extrapolate them in plane waves and k-points and interpolate them onto a denser mesh of k-points.", "Coordinates of k are in the reciprocal axes of the conventional cell."], "values": {"band_gap_eV": 9.15, "gap_type": "indirect", "valence_top_at": "zone-boundary point k = (0.5, 0, 0)", "conduction_bottom_at": "Γ", "least_direct_gap_eV": 9.31, "least_direct_gap_at": "Γ", "numerical_error_eV": 0.1, "quasiparticle_weight_at_valence_top": 0.81, "quasiparticle_weight_at_conduction_bottom": 0.88, "gap_between_the_same_states_in_r²SCAN_eV": 6.32, "gap_between_the_same_states_with_bare_exchange_eV": 16.1, "band_gap_with_spin_orbit_eV": 9.15, "least_direct_gap_with_spin_orbit_eV": 9.31}, "structure": {"cell": {"a": 6.707, "b": 7.118, "c": 8.724, "beta": 128.26}, "sites": [["Sr", "4e", 0.1651, 0.1376, 0.271], ["P", "4e", 0.2839, 0.6451, 0.1799], ["O", "4e", 0.1152, 0.6831, 0.6172], ["O", "4e", 0.1985, 0.0136, 0.741], ["O", "4e", 0.3529, 0.5994, 0.0494], ["F", "4e", 0.4419, 0.2042, 0.1224]], "relaxed_in": "r²SCAN", "starting_structure": "a calculated one from the Materials Cloud three-dimensional crystals database, as copied in the data set Massive Atomic Diversity"}, "ground_state": {"method": "r²SCAN", "program": "dft", "energy_above_hull_meV_per_atom": 0, "band_gap_eV": 6.32, "magnetic_order": "none"}, "notes_on_the_results": {"notes": ["On 20 k-points, with the screening and the empty bands cut off at 100 eV, G₀W₀'s gap is an unconverged 8.55 eV. Extrapolating the mesh, from 8 and 20 points, changes that by −0.02 eV. Extrapolating the basis, by runs with harder PAW files and cutoffs of up to 260 eV on a coarser mesh, and by a remainder that is fitted to higher cutoffs in small cells, changes it by +0.61 eV. An edge lies between the mesh's points, where the correction is interpolated. The numerical error is about ±0.10 eV, mostly from the basis.", "Leaving out phonons usually makes so wide a gap wider than the real one, but G₀W₀ itself can fall short here, and the two errors then partly cancel: against measured gaps with the phonons' narrowing removed, G₀W₀ from r²SCAN was 0.3 eV too narrow in MgO and 0.9 in LiF.", "Spin–orbit coupling changes r²SCAN's gap by under 0.02 eV."]}, "run_times": {"this_property": ["G₀W₀@r²SCAN quasiparticle energies with their ground state, 4 runs (24 atoms): from 15 s (2 k-points, 823 bands, 100 eV screening cutoff) to 63 s (2 k-points, 1,654 bands, 165 eV screening cutoff) on 4 vCPUs (AMD EPYC), summing to 2.7 min.", "G₀W₀@r²SCAN quasiparticle energies with their ground state, 2 runs (24 atoms): 32 s (20 k-points, 823 bands, 100 eV screening cutoff) and 61 s (2 k-points, 3,193 bands, 260 eV screening cutoff) on 16 vCPUs (AMD EPYC).", "r²SCAN single point with band energies, 2 runs (24 atoms, 36 k-points): 12 s (bands at 2 k-points) and 13 s (bands at 9 k-points) on 4 vCPUs (AMD EPYC).", "r²SCAN+SOC single point with band energies (24 atoms, 36 k-points, with a search for the band edges over many further k-points): 28 s on 16 vCPUs (AMD EPYC).", "Together these used 45 vCPU-minutes."]}}